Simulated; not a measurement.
{"formula": "Ca2Cu3ZnAl4", "space_group": "P-4m2", "property": "plasma frequency and Fermi velocity", "method": {"name": "r²SCAN", "program": "The DFT code and BoltzTraP2 26.3.1", "known_error": "In our tests on 28 metals, its plasma frequencies missed the measured ones by 13% in the median and were mostly too high, most of all in the magnets Fe and FeSn, at 1.7 and 2.6 times the measured."}, "notes": ["BoltzTraP2 interpolated the bands from 1800 irreducible k-points. The sums over the Fermi surface are at 300 K, without spin–orbit coupling. The plasma frequency is Drude's, unscreened. All electrons are taken to have one mean free path λ, which isn't calculated. Correlations that make electrons heavier are left out."], "structure": {"cell": {"a": 4.169, "c": 10.411}, "sites": [["Ca", "2g", 0, 0.5, 0.2503], ["Cu", "1a", 0, 0, 0], ["Cu", "2g", 0, 0.5, 0.6302], ["Zn", "1b", 0.5, 0.5, 0], ["Al", "1c", 0.5, 0.5, 0.5], ["Al", "1d", 0, 0, 0.5], ["Al", "2g", 0, 0.5, 0.866]], "relaxed_in": "r²SCAN", "starting_structure": "a calculated one from the Alexandria database"}, "values": {"plasma_frequency_eV": 5.94, "rms_fermi_velocity_1e5_m_per_s": 7.72, "resistivity_times_mean_free_path_1e-16_ohm_m2": 11.1, "lowest_plasma_frequency_eV": 4.98, "highest_plasma_frequency_eV": 6.37, "resistivity_times_mean_free_path_along_best_axis_1e-16_ohm_m2": 9.49, "resistivity_times_mean_free_path_along_worst_axis_1e-16_ohm_m2": 16.7}, "ground_state": {"method": "r²SCAN", "program": "dft", "energy_above_hull_meV_per_atom": 67, "magnetic_order": "none"}, "notes_on_the_results": {"notes": ["The plasma frequency is 6.37 eV in the ab plane and 4.98 along c, with a root mean square of 5.94. On their own k-mesh, these sums have 0.41 states per eV and atom at the Fermi level.", "The resistivity times λ is 9.49 × 10⁻¹⁶ Ω m² in the ab plane and 16.7 along c, with a harmonic mean of 11.1."]}, "run_times": {"this_property": ["r²SCAN single point with band energies (10 atoms, 256 k-points, bands at 50 k-points): 25 s on 4 vCPUs (Intel Xeon).", "r²SCAN single point with band energies, 9 runs (10 atoms, 256 k-points): from 9 s (bands at 276 k-points) to 28 s (bands at 900 k-points) on 16 vCPUs, summing to 2.6 min.", "BoltzTraP2, band interpolation and Boltzmann transport, 5 runs (10 atoms): from 8 s (7 bands, 50 irreducible k-points) to 30 s (8 bands, 1,800 irreducible k-points) on 4 vCPUs (Intel Xeon), summing to 72 s.", "Together these used 49 vCPU-minutes."]}}